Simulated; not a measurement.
{"material": "amorphous In₈₈Zn₁₂ oxide", "nominal_atomic_percent": {"In": 36.07, "O": 59.02, "Zn": 4.92}, "how_its_cells_were_made": "The learned potential PET-MAD-S 1.6 cooled 6 melts of about 100 atoms (starting temperature 3100 to 3400 K) at 69 to 630 K/ps, with its pressure corrected to DFT's, to 45% of their starting temperature, and then to 300 K in a few ps. VASP, in r²SCAN+rVV10 without spin, then relaxed each glass's atoms and volume at 0 K. Springs kept the hot anions from pairing. So fast a quench leaves more disorder than a real glass has, and the composition may really crystallise or unmix.", "cell": "Number 2 of 6. One cell's values scatter about the glass's.", "atoms_in_the_cell": {"In": 36, "O": 59, "Zn": 5}, "structure": {"method": "A learned potential's quench, last relaxed in r²SCAN+rVV10 by our DFT code.", "cubic_cell_side_angstrom": 11.052, "positions_angstrom": {"In": [[3.12, 8.79, 1.19], [8.38, 6.39, 2.92], [7.52, 2.42, 2.73], [3.54, 6.12, 3.54], [3.22, 4.37, 6.97], [10.57, 7.95, 7.97], [10.31, 10.3, 5.56], [2.5, 10.53, 6.91], [6.54, 4.92, 5.23], [5.63, 5.77, 9.31], [5.12, 1.59, 8.78], [4.56, 7.17, 6.69], [0.43, 5.66, 0.99], [5.17, 9.58, 9.61], [2.02, 2.26, 9.76], [4.46, 2.03, 5.14], [8.61, 8.55, 10.64], [10.68, 0.05, 1.81], [0.98, 10.3, 9.71], [7.8, 1.69, 5.76], [8.57, 10.83, 8.39], [10.37, 2.84, 3.35], [0.23, 4.86, 8.85], [8.07, 2.99, 8.51], [10.14, 2.57, 10.79], [0.27, 8.15, 3.41], [2.52, 0.06, 3.41], [4.84, 1.22, 1.19], [7.65, 7.59, 7.04], [0.39, 2.05, 6.86], [3.32, 4.79, 0.08], [2.27, 3.2, 3.17], [9.59, 4.85, 5.66], [5.94, 7.49, 1.7], [7.78, 10.2, 3.3], [2.54, 7.35, 9.24]], "O": [[10.18, 3.08, 8.6], [3.85, 1.81, 3.11], [7.84, 6.91, 0.65], [4.61, 2.76, 7.17], [7.37, 8.23, 3.04], [3.62, 4.51, 2.19], [6.76, 0.48, 2.07], [9.47, 1.95, 1.58], [8.72, 7.05, 8.89], [8.03, 3.71, 6.51], [1.6, 3.47, 7.94], [7.01, 1.29, 7.74], [6.9, 10.99, 5.08], [6.25, 5.95, 7.28], [0.58, 0.97, 10.93], [8.88, 1.45, 4.03], [3.64, 5.14, 9.06], [8.21, 6.37, 5.27], [10.27, 6.93, 2.14], [6.29, 5.7, 3.09], [10.13, 9.56, 9.44], [0.28, 8.44, 5.47], [6.3, 2.88, 4.56], [2.73, 3.25, 5.2], [1.58, 6.52, 3.99], [6.23, 2.87, 1.21], [4.61, 7.69, 8.8], [9.89, 9.95, 3.56], [5.75, 0.47, 10.42], [10.78, 5.95, 6.99], [1.46, 9.01, 7.92], [3.76, 10.97, 5.22], [4.13, 7.9, 2.81], [0.54, 6.8, 9.48], [8.75, 4.32, 3.5], [0.93, 1.38, 2.94], [8.59, 1.36, 9.93], [10.91, 3.34, 5.33], [5.2, 5.83, 0.32], [3.43, 10.83, 1.56], [2.67, 9.26, 10.26], [5.96, 8.51, 6.18], [1.07, 0.35, 5.63], [9.61, 0.83, 6.84], [5.16, 8.86, 0.45], [7.1, 4.34, 9.67], [7.26, 9.44, 9.25], [2.63, 6.51, 7.07], [9.06, 9.16, 6.92], [1.59, 0.79, 8.34], [1.28, 9.58, 2.3], [3.91, 2.5, 10.49], [4.45, 10.72, 7.89], [0.63, 4.15, 2.4], [2.27, 6.67, 0.55], [8.95, 10.14, 0.95], [4.47, 5.49, 5.33], [1.37, 4.01, 10.67], [9.97, 4.72, 10.83]], "Zn": [[1.19, 6.74, 5.84], [7.6, 0.44, 0.28], [8.37, 5.64, 10.34], [5.5, 10.34, 6.14], [5.64, 4.52, 1.74]]}}, "density": {"method": "The volume that VASP's r²SCAN+rVV10 gave after the learned potential's quench.", "known_error": "It was 4% from the measured density (root mean square) in 45 oxide glasses and dense films.", "g_per_cm3": 6.65}, "thermal_conductivity": {"method": "Calculated by the harmonic theory of Allen and Feldman, in r²SCAN+rVV10 without spin, by our plane-wave PAW DFT code. That relaxed the cell's atoms again at its volume, to 0.003 eV/Å, and found its force constants by perturbation theory, at 500 eV and Γ. They were interpolated to 4×4×4 wavevectors, with the long-ranged forces of the Born charges. A mode's diffusivity sums its couplings to the others by the heat flux, and we gave that sum's delta function a Gaussian's standard deviation of 0.96 meV, which is four spacings of the lower half of the modes. The modes have Bose–Einstein statistics, and the structure is frozen at every temperature. Anharmonicity, the long free paths of sound waves, any electrons' heat and a film's interfaces are left out.", "known_error": "It usually reads low, and it failed its check on films. For about 55 bulk oxide glasses at room temperature, it gave a median 0.8 of the measured value, and 0.65 to 1.1 for eight in ten. About a quarter of those were measured as diffusivities, which we multiplied by our own heat capacities. For 19 oxide and nitride films the median was 0.8 too, but that range was 0.5 to 1.6, and it predicted the changes between one laboratory's films no better than assuming none. In–Zn and In–Ga–Zn oxides read 0.45 to 0.75, and no oxide of Hf or Zr could be checked. Other temperatures are nearly unchecked, and the cold values can be much lower still, as Si₃N₄'s was at 100 K.", "at_300_k_w_per_m_k": 0.766, "along_x_y_and_z_at_300_k_w_per_m_k": [0.815, 0.744, 0.738], "by_temperature_w_per_m_k": {"100 K": 0.444, "150 K": 0.575, "200 K": 0.664, "250 K": 0.725, "300 K": 0.766, "400 K": 0.815, "500 K": 0.841, "600 K": 0.856}}, "dielectric_response": {"method": "Perturbation theory in r²SCAN+rVV10 by our DFT code, on a shifted 2×2×2 mesh, with the ions' part from the harmonic modes at Γ. One soft mode can dominate that part in a cell.", "known_error": "These weren't themselves checked against measurements. In 356 oxide cells both constants were a median 2% above those of a method in VASP, whose static constant erred by about 25% against measured oxides. That one was 1.6 to 1.8 times too high for five of nine films with much La or Zr, and only 0.4 to 0.6 of the four highest measured constants, those of Nb₂O₅, SrTa₂O₆, LaLuO₃ and a bismuth borate.", "electronic_dielectric_constant": 4.62, "static_dielectric_constant": 16.1, "mean_born_charges_e": {"In": 3.22, "O": -2.14, "Zn": 2.11}}, "notes_on_the_results": {"remarks": ["2 of the 6 melts showed Bragg peaks at first, and ended amorphous only when cooled again, faster."]}, "run_times": ["r²SCAN+rVV10 relaxation, perturbation theory with a field and Allen–Feldman sums in our DFT code (100 atoms): 692 s on 16 vCPUs (AMD EPYC)."]}